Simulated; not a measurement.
{"reaction": "GaMe2(NHEt) → GaMe2(NH2) + C2H4", "what": "Loss of an alkene from NHEt in (ethylamido)dimethylgallium, in the gas", "ligands": {"Me": "methyl", "NHEt": "ethylamido", "NH2": "amido"}, "about": "Each species is calculated as one uncharged molecule in vacuum, in its lowest form found, whatever its form in a real solid, liquid or vapour. Molecules are chosen to fill series, and some have never been made.", "series": ["Loss of an alkene from NHEt in MMe2(NHEt), in the gas", "Loss of an alkene from X in GaMe2X, in the gas"], "method": {"program": "The DFT code, in Gaussian basis sets, with all electrons and scalar relativity (X2C).", "structures": "Shapes, conformers and spins were searched with the learned potential OrbMol-v2. The lowest few of each spin were then relaxed in PBE0-D3(BJ), which also gave the harmonic vibrations. That used x2c-TZVPPall on C and H, and the energies' basis on other atoms.", "energies": "Single points on those structures, each with a search for lower electronic states, in x2c-TZVPPall (quadruple zeta from K on) with added diffuse functions, and with no counterpoise correction. Open shells are unrestricted, and so is a singlet where that lowers it. Each species has the spin that is lowest in ωB97M-V, which is the main method. ωB97M(2) is a double hybrid.", "CCSD(T)": "On restricted Hartree–Fock orbitals, in x2c-TZVPPall, plus MP2's change on going to x2c-QZVPPall with added diffuse functions. Hf to Hg instead have cc-pwCVTZ-PP and cc-pwCVQZ-PP, with core potentials. The valence is correlated, with any shells just under it, and the rest is frozen. It isn't extrapolated to a complete basis.", "thermal_terms": "An ideal gas at 1 bar, of rigid rotors with PBE0-D3(BJ)'s unscaled harmonic vibrations. The entropy of modes under about 100 cm⁻¹ is damped by Grimme's formula. Only one conformer counts, so entropies and free energies of floppy molecules are rough. All the methods share these terms, and the spin–orbit shift.", "charges_and_bond_orders": "Intrinsic charges and spin populations come from the DFT code's own form of intrinsic atomic orbitals, and bond orders are Wiberg–Mayer indices in similar orbitals.", "spin_orbit_coupling": "Only degenerate radicals' first-order lowering is counted, from their PBE0 orbitals, or for a free atom from the DFT code's built-in PBE atom."}, "check_against_measurements": "This kind of step is unchecked, as the check had no such case. On 16 measured enthalpies of reductive elimination (of H2, CH4, SiH4 or a halogen, mostly from groups 13 and 14), ωB97M-V is off by a mean of 11 kJ/mol (3.7%), and passes the marks that were set beforehand.", "check_of_the_search": "Of 139 random reactions that were searched again, with 2.5 times the effort and other random starts, 0 of 263 species and 2 of 32 saddles came out over 4 kJ/mol lower. The largest fall in a barrier was 41 kJ/mol (13%). The reaction enthalpies moved by a mean of 0.1 kJ/mol (0.04%). That leaves out 1 whose repeat hadn't ended.", "products_less_reactants": {"enthalpy_at_298_K_kJ_per_mol": {"ωB97M-V": 64.6, "PBE0-D3(BJ)": 79.6, "r²SCAN-D4": 70.8, "ωB97M(2)": 67.4, "CCSD(T)": 62.7}, "agreement": "The 5 values agree on its sign. They span 17 kJ/mol, or 26% of ωB97M-V's.", "its_parts_kJ_per_mol": {"ωB97M-V electronic energy": 76.9, "spin–orbit shift": 0.0, "PBE0-D3(BJ) zero-point energy": -16.2, "heating to 298 K": 3.9}, "PBE0-D3(BJ)_entropy_at_298_K_J_per_mol_K": 155, "ωB97M-V_Gibbs_energy_at_1_bar_kJ_per_mol": {"298 K": 18, "500 K": -15, "700 K": -48}, "D3(BJ)_dispersion's_part_of_PBE0's_value_kJ_per_mol": 8.7}, "barrier": {"path": "One step, in the reactant's spin, in which a hydrogen moves from the alkyl group's second carbon to the ligand's donor atom, whose bond to that group breaks. No other mechanism was searched, and one may be faster.", "search": "It's the lowest found in 96 tries with the learned potential OrbMol-v2, refined in PBE0-D3(BJ). Only the potential's own saddle, which lies close by, was followed downhill to both sides.", "check_against_measurements": "This kind of step is unchecked, as the check had no such case. A check on 9 measured activation energies (of β-hydride elimination from alkyls of B, Al and Ga, and of the decay of SiH4, Si2H6 and GeH4) missed its marks, as only 5 gave a saddle in PBE0. With ωB97M-V added for such saddles, 9 of the same cases give one, and ωB97M-V is off by a mean of 10 kJ/mol (6.3%), and most on Si2H6, whose saddle lies under its products. Its changes between like molecules are 83% off, and too few are clear for a verdict.", "from_the_separate_reactants_to_the_saddle_without_tunnelling": {"enthalpy_at_298_K_kJ_per_mol": {"ωB97M-V": 288.3, "PBE0-D3(BJ)": 278.9, "r²SCAN-D4": 276.0, "ωB97M(2)": 292.7, "CCSD(T)": 291.1}, "agreement": "The 5 values agree on its sign. They span 17 kJ/mol, or 6% of ωB97M-V's.", "its_parts_kJ_per_mol": {"ωB97M-V electronic energy": 305.4, "spin–orbit shift": 0.0, "PBE0-D3(BJ) zero-point energy": -17.2, "heating to 298 K": 0.1}, "PBE0-D3(BJ)_entropy_at_298_K_J_per_mol_K": 4, "ωB97M-V_Gibbs_energy_at_1_bar_kJ_per_mol": {"298 K": 287, "500 K": 286, "700 K": 286}, "D3(BJ)_dispersion's_part_of_PBE0's_value_kJ_per_mol": -1.5}, "saddle_in_PBE0-D3(BJ)": {"imaginary_wavenumber_cm⁻¹": 780, "breaking": [{"bond": "C–H", "length_Å": 1.784, "order": 0.27}, {"bond": "N–C", "length_Å": 1.551, "order": 0.86}], "forming": [{"bond": "N–H", "length_Å": 1.124, "order": 0.6}], "moving_hydrogen's_intrinsic_charge_e": 0.29, "centre's_intrinsic_charge_e": 0.98, "atoms_Å": "Ga 0.000 0.000 0.000; C 0.696 -1.356 -1.212; H 0.240 -1.256 -2.198; H 0.517 -2.364 -0.837; H 1.774 -1.227 -1.334; C -0.576 -0.101 1.851; H 0.097 0.472 2.492; H -1.569 0.343 1.943; H -0.605 -1.129 2.210; C -2.072 3.276 -0.364; C -0.670 2.964 0.008; N -0.384 1.696 -0.838; H -2.801 3.173 0.438; H -1.443 1.825 -1.190; H -2.212 4.202 -0.918; H 0.082 3.706 -0.274; H -0.504 2.692 1.054; H 0.226 1.917 -1.624"}}, "rates": {"method": "Transition-state theory for this one path, with no tunnelling or recrossing. It's capped where the step or its reverse would outrun the collisions of hard spheres 5 Å across. It's the forward rate alone, in the high-pressure limit, so a small molecule at a reactor's pressure can be far slower, and a surface far faster. The rates aren't checked against measurements, and an error of 10 kJ/mol changes one 8-fold at 300 °C. The methods share their entropies, whose error can be tenfold too, and isn't in the spread.", "200 °C": {"log10_of_the_rate_per_s": {"ωB97M-V": -18.6, "PBE0-D3(BJ)": -17.6, "r²SCAN-D4": -17.3, "ωB97M(2)": -19.1, "CCSD(T)": -18.9}, "spread_across_methods_in_powers_of_ten": 1.8, "in_ωB97M-V": {"set_by": "the saddle", "ΔH_kJ_per_mol": 288, "log10_of_the_prefactor_of_exp(−ΔH/RT)_per_s": 13.2}}, "300 °C": {"log10_of_the_rate_per_s": {"ωB97M-V": -13.0, "PBE0-D3(BJ)": -12.1, "r²SCAN-D4": -11.9, "ωB97M(2)": -13.4, "CCSD(T)": -13.3}, "spread_across_methods_in_powers_of_ten": 1.5, "in_ωB97M-V": {"set_by": "the saddle", "ΔH_kJ_per_mol": 288, "log10_of_the_prefactor_of_exp(−ΔH/RT)_per_s": 13.3}}, "400 °C": {"log10_of_the_rate_per_s": {"ωB97M-V": -9.0, "PBE0-D3(BJ)": -8.3, "r²SCAN-D4": -8.1, "ωB97M(2)": -9.4, "CCSD(T)": -9.2}, "spread_across_methods_in_powers_of_ten": 1.3, "in_ωB97M-V": {"set_by": "the saddle", "ΔH_kJ_per_mol": 288, "log10_of_the_prefactor_of_exp(−ΔH/RT)_per_s": 13.3}}}, "species": [{"species": "GaMe2(NHEt)", "name": "(ethylamido)dimethylgallium", "formula": "C4H12GaN", "spin": "singlet", "starts_relaxed": {"by the learned potential": 32, "by DFT, until clearly higher": 2}, "in_PBE0-D3(BJ)": {"bonds_to_the_centre": [{"ligand": "Me", "count": 2, "distances_Å": {"Ga–C": 1.954}, "bond_order": 0.89, "relaxed_force_constant_N_per_m": 237, "ligand's_intrinsic_charge_e": -0.3}, {"ligand": "NHEt", "count": 1, "distances_Å": {"Ga–N": 1.818}, "bond_order": 1.03, "relaxed_force_constant_N_per_m": 355, "ligand's_intrinsic_charge_e": -0.31}], "angles_degrees": {"C–Ga–C": [128], "C–Ga–N": [116, 117]}, "centre's_charge_e": {"intrinsic": 0.91, "Bader": 1.41}, "dipole_moment_D": 0.15, "highest_filled_level_eV": -6.4, "orbital_gap_eV": 6.06, "zero_point_energy_kJ_per_mol": 404.5, "entropy_at_298_K_J_per_mol_K": 424, "strongest_harmonic_infrared_bands_[cm⁻¹,km/mol]": [[480, 78], [772, 62], [1169, 107], [2995, 70], [3115, 78]], "atoms_Å": "Ga 0.000 0.000 0.000; C 1.134 -0.732 1.413; H 1.945 -0.040 1.650; H 0.558 -0.881 2.328; H 1.572 -1.687 1.122; C -1.059 1.644 0.054; H -0.666 2.373 -0.658; H -1.049 2.098 1.045; H -2.096 1.444 -0.223; C -2.022 -1.603 -2.939; C -0.871 -0.633 -2.722; N -0.073 -0.935 -1.558; H -2.695 -1.596 -2.079; H -1.651 -2.623 -3.064; H -2.597 -1.343 -3.832; H -0.247 -0.610 -3.625; H -1.271 0.379 -2.611; H 0.421 -1.811 -1.636"}}, {"species": "GaMe2(NH2)", "name": "amidodimethylgallium", "formula": "C2H8GaN", "spin": "singlet", "starts_relaxed": {"by the learned potential": 24, "by DFT, until clearly higher": 1}, "in_PBE0-D3(BJ)": {"bonds_to_the_centre": [{"ligand": "Me", "count": 2, "distances_Å": {"Ga–C": 1.954}, "bond_order": 0.88, "relaxed_force_constant_N_per_m": 236, "ligand's_intrinsic_charge_e": -0.31}, {"ligand": "NH2", "count": 1, "distances_Å": {"Ga–N": 1.816}, "bond_order": 1.05, "relaxed_force_constant_N_per_m": 359, "ligand's_intrinsic_charge_e": -0.34}], "angles_degrees": {"C–Ga–C": [127], "C–Ga–N": [116]}, "centre's_charge_e": {"intrinsic": 0.95, "Bader": 1.42}, "dipole_moment_D": 0.13, "highest_filled_level_eV": -7.02, "orbital_gap_eV": 6.63, "zero_point_energy_kJ_per_mol": 254.1, "entropy_at_298_K_J_per_mol_K": 360, "strongest_harmonic_infrared_bands_[cm⁻¹,km/mol]": [[271, 141], [599, 38], [688, 83], [766, 77], [776, 52]], "atoms_Å": "Ga 0.000 0.000 0.000; C -0.035 -1.938 0.251; H 0.243 -2.183 1.279; H -1.029 -2.348 0.070; H 0.675 -2.435 -0.411; C -1.507 1.236 0.142; H -1.174 2.244 0.392; H -2.037 1.286 -0.813; H -2.223 0.906 0.896; N 1.611 0.731 -0.411; H 2.460 0.205 -0.531; H 1.768 1.714 -0.547"}}, {"species": "C2H4", "name": "ethylene", "formula": "C2H4", "smiles": "C=C", "spin": "singlet"}], "run_times": ["search over shapes, conformers and spins, with the learned potential OrbMol-v2, 3 runs (6 to 18 atoms): 14 to 74 s each on 4 vCPUs (AMD EPYC, Intel Xeon).", "PBE0-D3(BJ) relaxations and vibrations, in the DFT code (18 atoms): 125 s on 8 vCPUs (AMD EPYC).", "single points in four functionals, with PBE0's charges and bond orders, in the DFT code, 2 runs (18 atoms): 95 to 125 s each on 8 vCPUs (AMD EPYC).", "PBE0-D3(BJ) relaxations and vibrations, in the DFT code, 2 runs (6 to 12 atoms): 10 to 56 s each on 4 vCPUs (AMD EPYC).", "single points in four functionals, with PBE0's charges and bond orders, in the DFT code, 2 runs (6 to 12 atoms): 17 to 65 s each on 4 vCPUs (AMD EPYC).", "CCSD(T) in a triple-zeta basis, and MP2 in a quadruple-zeta one, in the DFT code, 3 runs (12 to 18 atoms): 15 to 528 s each on 16 vCPUs (AMD EPYC, Intel Xeon).", "CCSD(T) in a triple-zeta basis, and MP2 in a quadruple-zeta one, in the DFT code (6 atoms): 5 s on 4 vCPUs (AMD EPYC).", "search for the saddle point, with the learned potential OrbMol-v2, 2 runs (18 atoms): 724 to 875 s each on 4 vCPUs (AMD EPYC).", "PBE0-D3(BJ) saddle search and vibrations, in the DFT code (18 atoms): 77 s on 8 vCPUs (AMD EPYC)."]}